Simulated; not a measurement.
{"formula": "ScHfGa3", "space_group": "Cmcm", "property": "relaxed structure and formation energy", "method": {"name": "r²SCAN", "program": "dft", "known_error": "On alloys and other crystals with few anions or none in our tests, it missed measured formation enthalpies by 0.05 eV per atom and volumes by 1.5% on average."}, "notes": ["The values with spin–orbit coupling rest on a further run, with no atom moved. All the others leave it out.", "The hull is built from a list of measured and predicted phases of these elements, in the same method. Most of those were relaxed by a learned potential and then loosely by DFT, which in a few left the potential's cell as it was.", "In our tests the cohesive energies of 22 transition metals missed by 0.4 eV per atom on average, and a compound carries its elements' errors in proportion.", "The states at the Fermi level are averaged over about 0.1 eV.", "A label such as Ga1 counts that element's sites, in the structure's order.", "Our list of phases has no other structure of this formula, so none was compared."], "structure": {"cell": {"a": 3.36, "b": 25.451, "c": 4.171}, "sites": [["Sc", "4c", 0, 0.0741, 0.25], ["Hf", "4c", 0, 0.7867, 0.25], ["Ga", "4c", 0, 0.3794, 0.25], ["Ga", "4c", 0, 0.4754, 0.25], ["Ga", "4c", 0, 0.6764, 0.25]], "relaxed_in": "r²SCAN", "before_relaxation": {"source": "a calculated one from the Alexandria database", "space_group": "Cmcm", "cell": {"a": 3.303, "b": 25.852, "c": 4.251}, "sites": [["Sc", "4c", 0, 0.0739, 0.25], ["Hf", "4c", 0, 0.7862, 0.25], ["Ga", "4c", 0, 0.3792, 0.25], ["Ga", "4c", 0, 0.4754, 0.25], ["Ga", "4c", 0, 0.6768, 0.25]]}}, "values": {"formation_energy_eV_per_atom": -0.58, "energy_above_hull_meV_per_atom": 37, "cohesive_energy_eV_per_atom": 4.36, "band_gap_eV": 0.0, "states_at_fermi_level_per_eV_per_atom": 0.4, "unenhanced_sommerfeld_coefficient_mJ_per_K2_per_mol_of_atoms": 0.95, "density_g_per_cm3": 8.06, "volume_Å3_per_atom": 17.83, "magnetic_order": "none", "formation_energy_with_spin_orbit_eV_per_atom": -0.58, "band_gap_with_spin_orbit_eV": 0.0, "states_at_fermi_level_with_spin_orbit_per_eV_per_atom": 0.4, "dimensions_of_bonding": 3, "is_polar": false, "nearest_neighbours_Å": {"Ga–Ga": 2.43, "Hf–Ga": 2.81, "Sc–Ga": 2.93}, "neighbours": {"Sc": "12 Ga at 2.93 to 3.10 Å and 2 Sc at 3.36 Å", "Hf": "7 Ga (1 at 2.81, 4 at 2.84 and 2 at 2.90 Å) and 6 Hf (4 at 3.27 and 2 at 3.36 Å)", "Ga1": "3 Ga (1 at 2.44 and 2 at 2.52 Å), 2 Hf at 2.90 Å and 4 Sc at 2.93 Å", "Ga2": "3 Ga (2 at 2.43 and 1 at 2.44 Å) and 6 Sc (4 at 2.96 and 2 at 3.02 Å)", "Ga3": "2 Ga at 2.52 Å (111° apart), 5 Hf (1 at 2.81 and 4 at 2.84 Å) and 2 Sc at 3.10 Å"}, "lowest_mixture_of_other_formulas": [{"formula": "Sc3Ga5", "space_group": "Pnma", "share_of_atoms": 0.533, "formation_energy_eV_per_atom": -0.655, "structure_is_from": "the Materials Project"}, {"formula": "Hf2Ga3", "space_group": "Fdd2", "share_of_atoms": 0.333, "formation_energy_eV_per_atom": -0.561, "structure_is_from": "the Materials Project"}, {"formula": "HfGa", "space_group": "I4_1/amd", "share_of_atoms": 0.133, "formation_energy_eV_per_atom": -0.604, "structure_is_by_analogy": true}], "energy_above_that_mixture_meV_per_atom": 37}, "notes_on_the_results": {"notes": ["DFT reaches this structure both by itself and after a learned potential has taken the relaxation's first steps. No distortion of lower symmetry was looked for, except any that an order of spins or orbitals brings, so the crystal may be unstable against one.", "The formation energy is relative to hcp Sc (ferromagnetic in r²SCAN, unlike the real metal; the moments lower it by about 40 meV per atom), hcp Hf and α-Ga.", "The HfGa in the mixture lies 29 meV per atom below a measured form, which is in space group Pbcm (COD 1522450).", "No lower state came from starting with parallel or opposed spins."]}, "run_times": {"relaxation_and_ground_state": ["The learned potential PET-MAD, first guess at the structure, which DFT may not use (10 atoms): 17 s on 4 vCPUs (AMD EPYC).", "r²SCAN single point, 5 runs (10 atoms): from 12 s (336 k-points, light settings) to 43 s (80 k-points, spin-polarised) on 4 vCPUs (AMD EPYC), summing to 2.6 min.", "r²SCAN single point, 8 runs (spin-polarised, light settings): from 21 s (10 atoms, 336 k-points) to 3.3 min (20 atoms, 168 k-points) on 16 vCPUs, summing to 16 min.", "r²SCAN relaxation, 2 runs (10 atoms): 28 s (405 k-points, 6 steps) and 2.9 min (200 k-points, 12 steps) on 16 vCPUs (AMD EPYC).", "r²SCAN relaxation (10 atoms, 100 k-points, 6 steps): 42 s on 4 vCPUs (AMD EPYC).", "r²SCAN single point with band energies (10 atoms, 384 k-points, bands at 239 k-points): 33 s on 16 vCPUs (Intel Xeon).", "r²SCAN single point with density of states (10 atoms, 140 k-points, 1,120-point k-mesh for the density of states): 18 s on 16 vCPUs (AMD EPYC).", "r²SCAN+SOC single point with density of states (10 atoms, 140 k-points, 1,120-point k-mesh for the density of states): 4.2 min on 16 vCPUs (AMD EPYC).", "Together these used 6.8 vCPU-hours."]}}